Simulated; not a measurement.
{"formula": "LaCoP", "space_group": "I4_1md", "property": "electric field gradients and quadrupole couplings", "method": {"name": "r²SCAN", "program": "dft", "known_error": "In our tests on 74 crystals, none a known magnet or with a U, 83 quadrupole couplings lay typically 10% from the measured ones, but small ones can be far off, and in four salts with nearly degenerate d orbitals Fe's Mössbauer splittings were mostly 1.6 to 3 times too large."}, "notes": ["The gradients are for atoms at rest. Vzz is the tensor's principal value of largest size. A coupling is the size of eQVzz/h, for the isotope's tabulated quadrupole moment Q (Stone, IAEA, INDC(NDS)-0833, 2021).", "The gradients are those of the magnetic state, whose order, uneven filling of the orbitals or slight distortion can give a site a gradient or an asymmetry that the structure's symmetry forbids. Where it makes a site's atoms differ, the largest is given. An NQR line leaves out the hyperfine field of that order, which would split it.", "The remaining notes are on the crystal's structure and ground state.", "r²SCAN puts the magnetic metals Cr, Fe and Co too low in energy beside many of their compounds, so one that has been made can seem unstable, most of all where that element is among its competing phases.", "r²SCAN can give a metal moments that are too large, or that the real one lacks, and can choose the wrong order."], "caution": "Some of these results are doubtful; see the notes after them.", "values": {"sites": {"La": {"Vzz_1e21_V_per_m2": 2.77, "asymmetry": 0.62, "isotope": "139La", "quadrupole_coupling_size_MHz": 13.8, "highest_NQR_line_MHz": 2.83}, "Co": {"Vzz_1e21_V_per_m2": 6.22, "asymmetry": 0.65, "Vzz_axis": "at right angles to c", "isotope": "59Co", "quadrupole_coupling_size_MHz": 63.2, "highest_NQR_line_MHz": 12.9}, "P": {"Vzz_1e21_V_per_m2": -0.87, "asymmetry": 0.15}}}, "structure": {"cell": {"a": 4.084, "c": 14.12}, "sites": [["La", "4a", 0, 0, 0], ["Co", "4a", 0, 0, 0.4174], ["P", "4a", 0, 0, 0.5804]], "relaxed_in": "r²SCAN", "starting_structure": "a calculated one from the Alexandria database"}, "ground_state": {"method": "r²SCAN", "program": "dft", "energy_above_hull_meV_per_atom": 195, "magnetic_order": "ferromagnetic"}, "notes_on_the_results": {"notes": ["By Löwdin's projections, Co's d orbitals hold 7.84 electrons, and dxy + dx²−y² − (dxz + dyz)/2 − dz² is −0.15, with z along the axis of Vzz. These counts move charge from anions to cations, so they compare only between sites with like neighbours, and to about 0.03 electron. A positive imbalance makes Vzz more positive, but uneven p orbitals, which aren't counted, often outweigh it.", "At La and P, a coarser mesh of k-points may change the gradient by up to a quarter, or by 0.04 × 10²¹ V/m² where it is small."]}, "run_times": {"this_property": ["r²SCAN single point with electric field gradients, 2 runs (6 atoms, spin-polarised): 51 s (1,728 k-points) and 87 s (3,200 k-points) on 16 vCPUs (AMD EPYC).", "r²SCAN single point (6 atoms, 800 k-points, spin-polarised): 3.0 min on 4 vCPUs (Intel Xeon).", "Together these used 49 vCPU-minutes."]}}